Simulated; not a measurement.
{"formula": "HoIrIn", "space_group": "P-62m", "property": "relaxed structure and formation energy", "method": {"name": "r²SCAN", "program": "our DFT code", "known_error": "On compounds of trivalent lanthanides with 4f in the core in our tests, it missed measured volumes by 1.5% and five formation enthalpies by 0.1 eV per atom on average. Its competing phases and elements may have used one too. Put on one zero, their energies agreed within 0.13 meV per atom in nine of ten, but about one magnetic run in fifty ended in another state."}, "notes": ["A learned potential took the relaxation's first steps, and DFT finished it. No distortion of lower symmetry was looked for, except any that an order of spins or orbitals brings, so the crystal may be unstable against one.", "The values with spin–orbit coupling rest on a further run, with no atom moved. All the others leave it out. The coupling's change in the states at the Fermi level is from a coarse mesh of k-points, which in our tests left it up to 0.06 per eV per atom off.", "The hull is built from a list of measured and predicted phases of these elements, in the same method. Most of those were relaxed by a learned potential and then loosely by DFT, which in a few left the potential's cell as it was.", "The states at the Fermi level are averaged over about 0.1 eV.", "A label such as Ir1 counts that element's sites, in the structure's order.", "The formation energy is relative to hcp Ho (taken without spin, though weak 5d moments would lower it by about 20 meV per atom), fcc Ir and tetragonal In.", "Our list of phases has no other structure of this formula, so none was compared.", "Ho is calculated as trivalent, with its 4f electrons held in the core, so their moment and levels are left out. Its PAW file is pslibrary's, regenerated with an added f projector that was set by agreement with VASP.", "Holding 4f in the core leaves false steps in formation energy from one lanthanide to the next. The energy above the hull mostly cancels these steps. A frozen 4f shell overstates the lanthanides' contraction. In our r²SCAN tests against measured cells, insulators' volumes were typically 2% too large with Pr or Nd and 1 to 2% too small with Dy to Tm, against 0.5% too large with Y, La or Lu.", "Its values with spin–orbit coupling are our DFT code's without it, plus the changes that VASP finds in r²SCAN, since our DFT code can't add it with our PAW files that hold 4f electrons in the core."], "values": {"formation_energy_eV_per_atom": -0.833, "energy_above_hull_meV_per_atom": 0, "band_gap_eV": 0.0, "states_at_fermi_level_per_eV_per_atom": 0.59, "unenhanced_sommerfeld_coefficient_mJ_per_K2_per_mol_of_atoms": 1.39, "density_g_per_cm3": 12.5, "volume_Å3_per_atom": 20.9, "magnetic_order_without_4f_moments": "none", "formation_energy_with_spin_orbit_eV_per_atom": -0.839, "band_gap_with_spin_orbit_eV": 0.0, "states_at_fermi_level_with_spin_orbit_per_eV_per_atom": 0.6, "dimensions_of_bonding": 3, "is_polar": false, "nearest_neighbours_Å": {"Ir–In": 2.74, "Ho–Ir": 2.99}, "neighbours": {"Ho": "5 Ir (4 at 2.99 and 1 at 3.02 Å) and 6 In (2 at 3.19 and 4 at 3.29 Å)", "Ir1": "6 In at 2.74 Å and 3 Ho at 3.02 Å", "Ir2": "3 In at 2.81 Å and 6 Ho at 2.99 Å", "In": "4 Ir (2 at 2.74 and 2 at 2.81 Å), 6 Ho (2 at 3.19 and 4 at 3.29 Å) and 2 In at 3.31 Å"}, "shortest_distances_of_other_pairs_Å": {"Ho–Ho": 3.91, "Ir–Ir": 3.93}, "lowest_mixture_of_other_formulas": [{"formula": "Ho3Ir2In4", "space_group": "P-6", "share_of_atoms": 0.75, "formation_energy_eV_per_atom": -0.784, "structure_is_by_analogy": true}, {"formula": "HoIr2", "space_group": "Fd-3m", "share_of_atoms": 0.25, "formation_energy_eV_per_atom": -0.92, "structure_is_from": "the Materials Project"}], "energy_above_that_mixture_meV_per_atom": -15}, "structure": {"cell": {"a": 7.432, "c": 3.932}, "sites": [["Ho", "3f", 0.4057, 0, 0], ["Ir", "1a", 0, 0, 0], ["Ir", "2d", "1/3", "2/3", 0.5], ["In", "3g", 0.7432, 0, 0.5]], "relaxed_in": "r²SCAN", "before_relaxation": {"source": "a calculated one from the Materials Project", "space_group": "P-62m", "cell": {"a": 7.424, "c": 3.956}, "sites": [["Ho", "3f", 0.4054, 0, 0], ["Ir", "1a", 0, 0, 0], ["Ir", "2d", "1/3", "2/3", 0.5], ["In", "3g", 0.7436, 0, 0.5]]}}, "notes_on_the_results": {"notes": ["The relaxed crystal is itself among the listed phases, one from the Materials Project, and the Materials Project or the COD lists a sample in its space group.", "No lower state came from starting with parallel or opposed spins."]}, "run_times": {"relaxation_and_ground_state": ["The learned potential PET-OMat, first guess at the structure, which DFT may not use (9 atoms): 6 s on 4 vCPUs (AMD EPYC).", "Our DFT code, r²SCAN single point, 10 runs (9 atoms): from 10 s (225 k-points, light settings) to 21 s (225 k-points, spin-polarised, light settings) on 4 vCPUs (AMD EPYC), summing to 2.5 min.", "Our DFT code, r²SCAN single point, 3 runs (18 atoms, spin-polarised, light settings): from 14 s (5×5×5 k-mesh) to 29 s (162 k-points) on 16 vCPUs (AMD EPYC), summing to 62 s.", "Our DFT code, r²SCAN relaxation (9 atoms, 250 k-points, 5 steps): 25 s on 4 vCPUs (AMD EPYC).", "Our DFT code, r²SCAN relaxation (9 atoms, 637 k-points, 5 steps): 13 s on 16 vCPUs (AMD EPYC).", "Our DFT code, r²SCAN single point with band energies (9 atoms, 270 k-points, bands at 128 k-points): 16 s on 16 vCPUs (AMD EPYC)."]}}